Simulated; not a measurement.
{"formula": "InPu2Br6", "space_group": "P-31m", "property": "orbital make-up of the electronic states", "method": {"name": "r²SCAN+U (U = 1 eV on Pu), with Löwdin's projections of the states", "program": "dft", "known_error": "We haven't tested it with a U on an f shell, and without a U another choice of orbitals often changes a share by 10 to 60% of itself, and typically moves a centre by 0.1 eV, or by 0.3 for an early metal's d and 0.7 for a metal's p."}, "notes": ["The DFT code projects the states on free atoms' orbitals, made orthogonal by Löwdin's method, and our own script averages over energy, so counts and shares are approximate.", "A shell's centre is the mean energy of the middle 80% of its filled states, over all its element's atoms, and its marks are the means around their 10% and 90% points. Its count includes its share of the bonds, so a formally empty shell has one too.", "Energies are from the valence-band top, and states are counted down to −12 eV, or −17 for In 5s, In 5p, Pu 6d and Br 4p. A shell may have gaps between its marks, so its centre is a mean and needn't be a level. Weight in a distant band can pull a mark far out, and the centre too.", "The U lowers the filled states of the shell that it acts on and raises the empty ones, so these figures depend on its size.", "In reality the 5f states of Pu are much changed by spin–orbit coupling and by correlation, which are left out, so their figures are only a rough guide.", "The shares of the highest filled and the lowest empty state are means over any states that are degenerate with them. Those within 0.3 eV can differ, since a flatter band nearby can outweigh that state.", "The rest of the states lies in shells that aren't named, such as most elements' outer s, or in no orbital, as between the atoms. Most metals' empty p shells aren't projected on, so their neighbours' counts and shares take in part of that weight.", "The d shell of Pu is wide enough to take in part of the neighbours' states, so its weight in the filled states can be too high.", "These states are calculated without spin–orbit coupling, which would split Br 4p and In 5p.", "The remaining notes are on the crystal's structure and ground state.", "r²SCAN+U can choose the wrong magnetic order, or give one to a crystal that really has none."], "caution": "The crystal's structure or ground state is in some doubt; see the notes after the results.", "structure": {"cell": {"a": 7.634, "c": 6.982}, "sites": [["In", "1a", 0, 0, 0], ["Pu", "2d", "1/3", "2/3", 0.5], ["Br", "6k", 0.3644, 0, 0.2595]], "relaxed_in": "r²SCAN+U (U = 1 eV on Pu)", "starting_structure": "a calculated one from the Alexandria database"}, "values": {"filled_shells": {"In 5s": {"electrons_per_atom": 1.9, "centre_eV": -4.35, "lower_mark_eV": -6.2, "upper_mark_eV": -2.5}, "In 5p": {"electrons_per_atom": 0.7, "centre_eV": null, "lower_mark_eV": null, "upper_mark_eV": -3.9}, "Pu 6d": {"electrons_per_atom": 1.6, "centre_eV": null, "lower_mark_eV": null, "upper_mark_eV": -3.8}, "Pu 5f": {"electrons_per_atom": 5.6, "centre_eV": -1.31, "lower_mark_eV": -2.4, "upper_mark_eV": -0.6}, "Br 4p": {"electrons_per_atom": 5.3, "centre_eV": -4.37, "lower_mark_eV": -5.3, "upper_mark_eV": -3.6}}, "shares_within_0.3_eV_of_the_valence_band_top_percent": {"Pu 5f": 94, "Pu 6d": 3, "Br 4p": 1, "the rest": 1}, "shares_within_0.3_eV_of_the_conduction_band_bottom_percent": {"Pu 5f": 92, "Br 4p": 5, "Pu 6d": 1, "the rest": 1}, "shares_of_the_highest_filled_state_percent": {"Pu 5f": 94, "Pu 6d": 4, "Br 4p": 1, "the rest": 1}, "shares_of_the_lowest_empty_state_percent": {"Pu 5f": 92, "Br 4p": 4, "Pu 6d": 2, "In 5p": 1, "the rest": 1}, "other_spins_edge_below_the_valence_band_top_eV": 2.18, "other_spins_edge_above_the_conduction_band_bottom_eV": 1.48, "top_and_bottom_have_opposite_spins": false}, "ground_state": {"method": "r²SCAN+U", "program": "dft", "energy_above_hull_meV_per_atom": 56, "magnetic_order": "ferromagnetic", "kind_of_order_is_decided_in_this_method": false}, "notes_on_the_results": {"notes": ["Part of In 5p lies far down, among the s bands, which pull its lower mark down to −16.4 eV, and can pull its centre too, which comes out at −6.09 eV, so neither is given as a value.", "Part of Pu 6d lies far down, among the s bands, which pull its lower mark down to −16.5 eV, and can pull its centre too, which comes out at −6.58 eV, so neither is given as a value.", "The remaining notes are on the crystal's structure and ground state.", "The ground state's moments on plutonium are the spins alone, without the orbital moments that spin–orbit coupling brings. The real moments on plutonium, and their order, may be quite different, or they may vanish.", "The magnetic order is undecided, since the lowest states are too close to rank with confidence.", "An order of the f orbitals strains the crystal by up to 1.6% and shifts atoms by up to 0.05 Å, which is averaged out in the structure that is given.", "The electrons with a U may settle in several states, and this is the lowest that a search found in this cell. An order of f orbitals can distort a crystal far more here than it really does."]}, "run_times": {"this_property": ["r²SCAN+U single point with density of states (9 atoms, 5×5×5 k-mesh, 648-point k-mesh for the density of states, spin-polarised): 67 s on 16 vCPUs (AMD EPYC)."]}}